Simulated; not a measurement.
{"formula": "Mg2Ni", "space_group": "Fddd", "property": "orbital make-up of the electronic states", "method": {"name": "r²SCAN, with Löwdin's projections of the states", "program": "our DFT code", "known_error": "In our tests on 61 crystals, our DFT code and VASP agreed within 0.05 eV on a centre and 1 point on a share nine times in ten, but another choice of orbitals often changes a share by 10 to 60% of itself, and typically moves a centre by 0.1 eV, or by 0.3 for an early metal's d and 0.7 for a metal's p."}, "notes": ["Our DFT code projects the states on free atoms' orbitals, made orthogonal by Löwdin's method, and our own script averages over energy, so counts and shares are approximate.", "A shell's centre is the mean energy of the middle 80% of its filled states, over all its element's atoms, and its marks are the means around their 10% and 90% points. Its count includes its share of the bonds, so a formally empty shell has one too.", "Energies are from the Fermi level, and states are counted down to −12 eV. A shell may have gaps between its marks, so its centre is a mean and needn't be a level. Weight in a distant band can pull a mark far out, and the centre too.", "Densities of states are of both spins, and are converged to about 5%, except beside narrow peaks and in dips. Those at the Fermi level are averaged over about 0.1 eV, so beside a steep edge they take in its tail."], "caution": "Some of these results are doubtful; see the notes after them.", "structure": {"origin_choice": 2, "cell": {"a": 5.084, "b": 9.051, "c": 17.449}, "sites": [["Mg", "16f", 0.125, 0.2868, 0.125], ["Mg", "16g", 0.125, 0.125, 0.538], ["Ni", "16g", 0.125, 0.125, 0.2514]], "relaxed_in": "r²SCAN", "starting_structure": "a calculated one from the Alexandria database"}, "values": {"filled_shells": {"Ni 3d": {"electrons_per_atom": 9.1, "centre_eV": -1.54, "lower_mark_eV": -2.4, "upper_mark_eV": -0.7}}, "states_at_the_fermi_level_per_eV_per_atom": 0.42, "mean_states_per_eV_per_atom_in_ranges_from_the_fermi_level": {"−1.5 to 0 eV": 1.25, "−0.3 to 0 eV": 0.47, "0 to 0.3 eV": 0.43, "0 to 1.5 eV": 0.36}, "shares_at_the_fermi_level_percent": {"Ni 3d": 34, "the rest": 66}, "states_at_the_fermi_level_per_eV_per_atom_of_its_element": {"Ni 3d": 0.43}}, "ground_state": {"method": "r²SCAN", "program": "our DFT code", "energy_above_hull_meV_per_atom": 0, "magnetic_order": "none"}, "notes_on_the_results": {"notes": ["Within 1.5 eV of the Fermi level the density of states, per eV and atom and averaged over about 0.1 eV, is highest (3.27) at −1.45 eV. It stays above half of that from −1.83 to −1.23 eV, which reaches beyond those 1.5 eV. Within 1.5 eV of the Fermi level it is lowest (0.28) at +0.70 eV.", "The rest of the states lies in shells that aren't named, such as most elements' outer s, or in no orbital, as between the atoms. At the Fermi level it is so large that the named shells are a poor description. Most metals' empty p shells aren't projected on, so their neighbours' counts and shares take in part of that weight."]}, "run_times": {"this_property": ["Our DFT code, r²SCAN single point with density of states (12 atoms, 8×8×8 k-mesh, 15×15×15 k-mesh for the density of states): 36 s on 16 vCPUs (AMD EPYC)."]}}